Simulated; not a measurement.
{"step": "Ir(acac)(CO)2* → Ir(CO)2* + acac*", "covered_by": "CO*, 9 in the cell, or 5.6 a nm²", "abbreviations": {"acac": "acetylacetonate, C5H7O2"}, "face": "Ir(111)", "about": "Part of a network of reactions for the thermal atomic layer deposition of Ir on itself. The slab was cut from the crystal at rev-vdW-DF2's lattice (a = 3.859 Å), and is 11.1 Å thick, with its lowest 67% of atoms held. In rev-vdW-DF2's tests of this slab with Cl, CO and an adatom, a finer k-mesh than the energies' moved an energy of adsorption by up to 0.02 eV (1.0%), a wider cell (where the site was the same) by 0.05 eV (2.3%), and more held layers by 0.06 eV (2.9%), where the percentages are of those energies' mean size.", "method": "Plane-wave PAW DFT in our DFT code. rev-vdW-DF2 made the structures and vibrations, from starts that learned potentials proposed, and r²SCAN+rVV10, optB88-vdW and RPBE are single points on those structures. optB88-vdW is close kin to rev-vdW-DF2, so their agreement shows little. RPBE has no dispersion, so it binds large fragments too weakly, to the slab and to each other. A star marks what is adsorbed. Energies are electronic, with no zero-point energy unless they say so. PET-MAD ran with D3 dispersion. The slab is Ir150, with its lowest 100 atoms held, in a cell of 1.61 nm² by 30 Å, with a dipole correction. Its k-mesh is 2×2 shifted for structures and 3×3 shifted for energies, which are extrapolated from a Gaussian smearing of 0.2 eV. Each energy had a search for lower electronic states. rev-vdW-DF2's also tested for a magnet, and the other methods have spin only where it found one. In a bond or a structure the slab's atoms are marked (s) and the layer's (l), and z is from the slab's highest atom under the layer alone. Atoms count as bonded within 1.22 times the sum of their covalent radii plus 0.1 Å, and hollows of different stacking aren't told apart. Wavenumbers are with the slab held still, so by the reduced mass the stretch of a bond to one of its atoms is too low, by up to about half where that atom is much the lighter. The layer is held still too, so the stretch of a heavy atom's bond to one of its light atoms can be several times too low. The layer's copies are spectators, and whatever the equation names is added to them. Every structure has that same count, which stay whole on the slab but are arranged anew, and its energy is taken against the layer alone, as its own search arranged it, which needn't be the lowest way. What is added can squeeze the spectators into the rest of a small cell, which can cost more than on a wide face at this coverage. Only a metal atom that is added, bare or in a complex, may bond to spectators, and not if one of its ligands is their like. Any other bond to one counts as another species, and so as another step. Whether such a layer would form, or last at a process's temperature, isn't tested here. Each reactant and product is at its lowest found, in a cell of its own with the whole layer. But Ir(acac)(CO)2* was sought by landing the free molecule, so a lower form may lie behind a barrier. A path may pass through such a form, and the values still count from the given one.", "the_layer_alone_in_rev-vdW-DF2": {"copies_by_their_bonds": {"C to 1 Ir": 9}}, "search": "The learned potential PET-MAD began 32 scans, tried tops in 96 further arrangements of the spectators, and refined the lowest. DFT tried 3 of its lowest paths, and a lower one may exist. Moves between sites, of the spectators too, are taken to be faster than the step.", "known_errors": ["Against 15 barriers of small molecules on Ru, Rh, Ir and NiAl, derived from measurements (three are those of functionals that match molecular beams, one of them RPBE), the mean absolute error was 0.41 eV (46% of the mean size) in rev-vdW-DF2, 0.50 (55%) in r²SCAN+rVV10, 0.35 (39%) in optB88-vdW and 0.16 (18%) in RPBE. On average rev-vdW-DF2 put the 7 from the gas 0.56 eV (77%) too low, the 5 splittings on the surface 0.29 eV (31%) too low and the 3 recombinations 0.28 eV (22%) too high. In rev-vdW-DF2, 29 differences between them of over 0.2 eV (0.87 on average) were 58% off, and 86% had the right sign. So rev-vdW-DF2 missed our pass mark (0.2 eV and 25%, with differences under 50% off and 85% right in sign). RPBE met it. Trends between faces are barely tested. No measured case had a halogen, a precursor or a large ligand, or was on Mo or a silicide.", "In all 26 whole reactions that were checked against tabulated enthalpies (of metal halides, carbonyls and RuO₄), all four methods put the way from the gaseous precursor to the film too far uphill, by a mean 1.6 to 1.9 eV a molecule (47% to 57% of the mean size). Their spread doesn't show this error, and how it's shared among the steps is unknown.", "That check is of clean faces. Among spectators only two values were checked, water's binding among O on Ru and CO's barrier to burning among O on Rh (with 0.44 of a layer, against the measured 0.5), and the mean absolute error was 0.18 eV (20% of the mean size) in rev-vdW-DF2, 0.33 (37%) in r²SCAN+rVV10, 0.18 (21%) in optB88-vdW and 0.27 (30%) in RPBE. These are too few for a pass.", "A lower arrangement may exist. A fragment that is no step's reactant has seldom had such a start.", "Of 161 random states and tops on covered faces, a search twice as long from another seed found one lower by over 0.1 eV for 29 (18%), by 1.12 eV at most, and only a higher one for 25. It found one for 1 of the 2 that had none.", "In 14 random cases with no spin in the narrower cells, VASP's r²SCAN+rVV10 gave the saddles' heights over their two ends within 0.008 eV of this program's on average (1.0% of their mean size), and 0.04 eV at worst."], "outcome": "The top is a saddle that was converged on DFT's forces, with a negative curvature along its mode. DFT relaxations from its two sides gave the structures before and after it. Those could stop at 0.05 eV/Å, so either may be a shelf and no true minimum. It's the highest point of a path of several stages, not all of which DFT followed. The reactants are still whole on both sides of this saddle, so it only changes how they're bound. A further search went on from there towards the products, and its top lies 0.01 eV lower in rev-vdW-DF2.", "top_above_the_reactants_eV": {"covered": {"rev-vdW-DF2": 1.02, "r²SCAN+rVV10": 0.95, "optB88-vdW": 1.04, "RPBE": 1.86, "range": "0.91 eV, 75% of their mean size (0.09 eV without RPBE)"}, "clean": {"rev-vdW-DF2": 1.16, "r²SCAN+rVV10": 1.17, "optB88-vdW": 1.21, "RPBE": 1.47}}, "top_above_the_free_molecule_eV": {"covered": {"rev-vdW-DF2": -1.08, "r²SCAN+rVV10": -1.73, "optB88-vdW": -1.12, "RPBE": 2.22, "range": "3.95 eV, 257% of their mean size (0.65 eV without RPBE)", "signs": "differ, but only by RPBE's"}, "clean": {"rev-vdW-DF2": -1.83, "r²SCAN+rVV10": -2.4, "optB88-vdW": -1.79, "RPBE": 0.5}}, "rise_of_the_top_from_the_clean_face_eV": {"rev-vdW-DF2": 0.75, "r²SCAN+rVV10": 0.67, "optB88-vdW": 0.67, "RPBE": 1.72, "range": "1.05 eV, 110% of their mean size (0.08 eV without RPBE)", "signs": "agree"}, "entrance": "PET-MAD pressed the molecule through the layer onto the slab and lifted it off in several ways, and DFT relaxed only the highest point of the lowest one or two, with the height of its centre held and springs that keep its bonds from stretching far, which can raise it. A point whose layer then moved by over 0.8 Å is passed over, so the easiest way in may be lower. It lay 4.1 Å from the slab, and at -0.24 eV against the free molecule in rev-vdW-DF2. So no clear barrier over the gas was seen, but the potential may hide one further in.", "rates": {"about": "By transition-state theory, at kT/h over the highest in free energy of the top and the two sides, with no tunnelling, diffusion or count of equivalent paths. Where two fragments meet, a constant is per site, and is to be multiplied by both coverages. The adsorbate's atoms vibrate harmonically on a rigid slab, with imaginary modes and those under 50 cm⁻¹ raised to that, which understates the entropy of what is loosely bound. They leave out the layer's own vibrations and the entropy of its arrangements. The products apart have no energy here, so no rise to them is counted.", "°C": [200, 300, 400], "forward": {"rev-vdW-DF2_zero_point_change_to_the_top_eV": -0.07, "rev-vdW-DF2_prefactor_over_the_top_at_300_°C_per_s": "8.8e+12", "log10_rate_constant_per_s": {"rev-vdW-DF2": [2.8, 4.6, 5.9], "r²SCAN+rVV10": [3.5, 5.2, 6.4], "optB88-vdW": [2.6, 4.4, 5.7], "RPBE": [-6.2, -2.8, -0.4], "range": [9.7, 8.0, 6.8], "range_without_RPBE": [0.9, 0.8, 0.7]}}, "from_the_gas": {"about": "Of an ideal gas that is trapped at every collision, and then either leaves or takes this step, on 15 sites a nm². It assumes a free way to where the path begins, which may be a ready hole in the layer, so the real chance may be orders of magnitude lower.", "collisions_per_site_and_s_at_10_Pa": [4300.0, 3900.0, 3600.0], "log10_chance_per_collision_if_the_way_in_is_free": {"rev-vdW-DF2": [0.0, 0.0, 0.0], "r²SCAN+rVV10": [0.0, 0.0, 0.0], "optB88-vdW": [0.0, 0.0, 0.0], "RPBE": [-30.0, -25.8, -22.8], "range": [30.0, 25.8, 22.8], "range_without_RPBE": [0.0, 0.0, 0.0]}}}, "in_rev-vdW-DF2": {"apart": {"Ir(acac)(CO)2*": "Ir to 3 Ir; C to 1 Ir (×2)"}, "along_the_path": {"before": {"eV_against_the_top_on_the_structures_mesh": -0.17, "parting_Ir1–O7_Å": 2.14, "bonded": "Ir to 3 Ir; C to 1 Ir (×2); O to 1 Ir"}, "top": {"eV_against_the_top_on_the_structures_mesh": 0.0, "parting_Ir1–O7_Å": 2.12, "bonded": "Ir to 3 Ir; C to 1 Ir (×2); O to 1 Ir"}, "after": {"eV_against_the_top_on_the_structures_mesh": -0.2, "parting_Ir1–O7_Å": 2.11, "bonded": "Ir to 3 Ir; C to 1 Ir (×2); O to 1 Ir (×2)"}}, "at_the_top": {"bonds_to_the_slab_Å": {"Ir1–Ir(s)": [2.83, 2.83, 2.87], "C6–Ir(s)": [2.16], "O7–Ir(s)": [2.07], "C8–Ir(s)": [2.15]}, "own_bonds_Å": {"C2–C6": 1.51, "Ir1–O7": 2.12, "C6–O7": 1.42, "C6–C8": 1.52, "C8–C10": 1.49, "C10–C11": 1.5, "C10–O15": 1.25, "Ir1–C16": 1.84, "C16–O17": 1.16, "Ir1–C18": 1.87, "C18–O19": 1.15}, "bader_charge_e": -0.25, "bader_charges_e": {"Ir1": 0.64, "C2": 0.03, "C6": 0.38, "O7": -0.98, "C8": -0.12, "C10": 0.87, "C11": -0.0, "O15": -1.11, "C16": 0.96, "O17": -1.1, "C18": 0.99, "O19": -1.07}, "work_function_eV": {"the_layer_alone": 6.1, "with_it": 5.54}, "wavenumbers_cm-1": "97i 42 62 64 68 74 85 91 95 122 124 142 175 216 217 250 297 362 401 425 430 461 480 492 499 529 543 558 616 640 769 840 911 953 978 998 1005 1071 1126 1152 1303 1328 1345 1398 1412 1414 1421 1508 1980 2030 2906 2937 2982 2993 3000 3038 3080", "to_the_nearest_spectators_Å": ["H14–O(l) 2.46", "H13–O(l) 2.67", "H5–O(l) 2.73"], "structure_Å": "Ir1 0.00 0.00 2.14; C2 -4.04 0.49 2.96; H3 -3.50 0.62 3.91; H4 -5.00 1.01 3.03; H5 -4.23 -0.58 2.81; C6 -3.22 1.06 1.82; O7 -2.04 0.29 1.63; C8 -2.95 2.55 1.89; H9 -3.84 3.05 2.30; C10 -1.73 3.08 2.57; C11 -1.97 4.15 3.60; H12 -2.49 3.70 4.46; H13 -2.65 4.92 3.20; H14 -1.04 4.61 3.93; O15 -0.56 2.69 2.34; C16 1.78 -0.22 2.56; O17 2.85 -0.37 2.98; C18 -0.51 -0.91 3.69; O19 -0.77 -1.55 4.62; Ir(s) 0.01 -1.59 -0.20; Ir(s) -1.35 0.75 -0.27; Ir(s) 1.38 0.74 -0.21; Ir(s) -4.09 0.79 -0.14; Ir(s) -2.74 3.15 -0.17; O(l) 0.94 5.70 2.95; O(l) -2.41 7.57 2.96; O(l) -4.11 -3.31 2.94"}}, "notes": ["The two faces' tops are bound in unlike ways, so their difference includes a change of path.", "In RPBE the reactant lies above the free molecule at this structure, so barriers and rates from that state mean little there."], "run_times": ["a search for a fragment's layers with the learned potential PET-MAD (212 atoms): 5,103 s on 16 vCPUs (AMD EPYC).", "anneals by molecular dynamics, and relaxations with a learned potential, and not DFT (168 atoms): 141 s on one shared H100.", "relaxations with a learned potential, and not DFT (168 atoms): 1 s on one shared H100.", "rev-vdW-DF2 relaxation of a slab in our DFT code, 4 runs (168 atoms): 200 to 463 s each on 16 vCPUs (AMD EPYC, Intel Xeon).", "a run of our DFT code that needed more memory, 3 runs (168 to 187 atoms): 292 to 694 s each on 16 vCPUs (AMD EPYC, Intel Xeon).", "rev-vdW-DF2 single point on a slab in our DFT code, with a search for lower electronic states, 3 runs (168 to 187 atoms): 722 to 1,203 s each on 32 vCPUs (AMD EPYC, Intel Xeon).", "a search for a fragment's poses with the learned potential PET-MAD (169 atoms): 3,458 s on 16 vCPUs (AMD EPYC).", "a search for a step's saddles with the learned potential PET-MAD, 3 runs (169 to 187 atoms): 2,421 to 4,315 s each on 16 vCPUs (AMD EPYC, Intel Xeon).", "a search for a fragment's poses among spectators with the learned potential PET-MAD (187 atoms): 2,401 s on 16 vCPUs (AMD EPYC).", "rev-vdW-DF2 search for a saddle and its ends in our DFT code, with the learned potential PET-MAD choosing the steps, 2 runs (187 atoms): 2,463 to 5,157 s each on 16 vCPUs (AMD EPYC, Intel Xeon).", "r²SCAN+rVV10 single point on a slab in our DFT code, with a search for lower electronic states, 2 runs (168 to 187 atoms): 737 to 980 s each on 16 vCPUs (AMD EPYC, Intel Xeon).", "optB88-vdW single point on a slab in our DFT code, with a search for lower electronic states, 2 runs (168 to 187 atoms): 254 to 270 s each on 16 vCPUs (AMD EPYC).", "RPBE single point on a slab in our DFT code, with a search for lower electronic states, 2 runs (168 to 187 atoms): 236 to 439 s each on 16 vCPUs (AMD EPYC, Intel Xeon).", "rev-vdW-DF2 single point on a slab in our DFT code, with a search for lower electronic states (168 atoms): 275 s on 16 vCPUs (Intel Xeon).", "rev-vdW-DF2 force constants of an adsorbate by finite differences in our DFT code, 4 runs (187 atoms): 1,669 to 6,438 s each on 16 vCPUs (AMD EPYC, Intel Xeon)."]}